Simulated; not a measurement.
{"formula": "Cs6Bi4O9", "space_group": "P-1", "property": "relaxed structure and formation energy", "method": {"name": "r²SCAN", "program": "dft", "known_error": "On oxides and halides in our tests, it missed measured formation enthalpies by 0.07 eV per atom and volumes by 1% on average. Its competing phases and elements may have used any of our builds. Put on one zero, their energies agreed within 0.13 meV per atom in nine of ten, but about one magnetic run in fifty ended in another state."}, "notes": ["A learned potential took the relaxation's first steps, and DFT finished it. No distortion of lower symmetry was looked for, except any that an order of spins or orbitals brings, so the crystal may be unstable against one.", "The values with spin–orbit coupling rest on a further run, with no atom moved. All the others leave it out. In our tests on four compounds of Pb, formation energies lay 0.12 eV per atom below measured enthalpies on average without the coupling, and 0.03 below with it.", "The hull is built from a list of measured and predicted phases of these elements, in the same method. Most of those were relaxed by a learned potential and then loosely by DFT, which in a few left the potential's cell as it was.", "Without spin–orbit coupling, which lowers free atoms of Tl, Pb, Bi and Po, the cohesive energy is too high.", "A label such as Cs1 counts that element's sites, in the structure's order.", "The formation energy is relative to bcc Cs, rhombohedral Bi and O₂ molecules.", "Our list of phases has no other structure of this formula, so none was compared."], "values": {"formation_energy_eV_per_atom": -1.456, "energy_above_hull_meV_per_atom": 9, "cohesive_energy_eV_per_atom": 3.5, "band_gap_eV": 2.85, "gap_is_direct": false, "least_direct_gap_eV": 2.86, "density_g_per_cm3": 6.05, "volume_Å3_per_atom": 25.68, "magnetic_order": "none", "formation_energy_with_spin_orbit_eV_per_atom": -1.388, "band_gap_with_spin_orbit_eV": 2.76, "least_direct_gap_with_spin_orbit_eV": 2.77, "dimensions_of_bonding": 3, "is_polar": false, "nearest_neighbours_Å": {"Bi–O": 2.01, "Cs–O": 2.85}, "neighbours": {"Cs1 and Cs4": "6 O (5 at 2.85 to 3.17 and 1 at 3.67 to 3.73 Å) [more O from 4.36 Å]", "Cs2": "6 O at 2.98 to 3.31 Å [1 more O at 3.75 Å]", "Cs3": "6 O at 3.07 to 3.65 Å [1 more O at 4.09 Å]", "Cs5": "6 O at 3.01 to 3.27 Å", "Cs6": "5 O at 2.92 to 3.55 Å [1 more O at 4.11 Å]", "Bi1 and Bi3": "3 O at 2.01 to 2.16 Å [BiO₃ trigonal pyramid]", "Bi2": "4 O (3 at 2.02 to 2.20 and 1 at 2.78 Å) [BiO₃ trigonal pyramid]", "Bi4": "4 O at 2.02 to 2.48 Å [BiO₄, all to one side, with angles of 80 to 164°]", "O1": "2 Bi at 2.09 and 2.20 Å (123° apart) and 2 Cs at 3.01 and 3.16 Å", "O2": "2 Bi at 2.08 and 2.29 Å (109° apart) and 3 Cs (1 at 3.10, 1 at 3.28 and 1 at 3.31 Å)", "O3 and O8": "1 Bi at 2.02 to 2.03 Å and 5 Cs at 3.01 to 3.44 Å", "O4": "1 Bi at 2.02 Å and 4 Cs at 2.93 to 3.16 Å", "O5": "1 Bi at 2.03 Å and 5 Cs (1 at 2.85 and 4 at 3.25 to 3.65 Å)", "O6": "1 Bi at 2.01 Å and 5 Cs (4 at 2.92 to 3.27 and 1 at 3.67 Å)", "O7": "2 Bi at 2.12 and 2.16 Å (130° apart) and 3 Cs (1 at 3.06, 1 at 3.12 and 1 at 3.73 Å)", "O9": "3 Bi (1 at 2.09, 1 at 2.48 and 1 at 2.78 Å, the nearest two 100° apart) and 3 Cs (1 at 3.13, 1 at 3.21 and 1 at 3.55 Å)"}, "shortest_distances_of_other_pairs_Å": {"Bi–Bi": 3.5, "Cs–Cs": 3.72, "Cs–Bi": 3.86}, "lowest_mixture_of_other_formulas": [{"formula": "CsBiO2", "space_group": "C2/c", "share_of_atoms": 0.632, "formation_energy_eV_per_atom": -1.454, "structure_is_from": "the Materials Project"}, {"formula": "Cs3BiO3", "space_group": "P2_13", "share_of_atoms": 0.368, "formation_energy_eV_per_atom": -1.483, "structure_is_from": "the Materials Project"}], "energy_above_that_mixture_meV_per_atom": 9}, "measured": ["Measured at an unlisted temperature: a = 8.138 Å, b = 9.916 Å, c = 12.138 Å, α = 103.66°, β = 93.69° and γ = 91.66° (Zeitschrift für Naturforschung B 57, 1090, 2002; COD 7222172). The relaxed volume is 2.8% larger. In the measured cell, the relaxed fractional coordinates put every atom within 0.09 Å of its measured place.", "Measured: volume 24.97 Å³/atom (diffraction)."], "structure": {"cell": {"a": 8.192, "b": 9.98, "c": 12.359, "alpha": 104.21, "beta": 94.29, "gamma": 91.57}, "sites": [["Cs", "2i", 0.0607, 0.2626, 0.2592], ["Cs", "2i", 0.1204, 0.0509, 0.6384], ["Cs", "2i", 0.121, 0.8636, 0.0567], ["Cs", "2i", 0.3481, 0.3554, 0.5523], ["Cs", "2i", 0.3846, 0.5411, 0.1354], ["Cs", "2i", 0.4331, 0.7487, 0.7531], ["Bi", "2i", 0.1107, 0.4334, 0.8547], ["Bi", "2i", 0.1674, 0.6675, 0.4127], ["Bi", "2i", 0.3615, 0.1408, 0.9297], ["Bi", "2i", 0.3884, 0.9589, 0.3686], ["O", "2i", 0.0574, 0.431, 0.686], ["O", "2i", 0.2093, 0.7745, 0.2918], ["O", "2i", 0.2036, 0.9776, 0.8574], ["O", "2i", 0.2096, 0.0943, 0.4046], ["O", "2i", 0.2446, 0.2209, 0.0683], ["O", "2i", 0.269, 0.5992, 0.8927], ["O", "2i", 0.2875, 0.2806, 0.8284], ["O", "2i", 0.3153, 0.5088, 0.364], ["O", "2i", 0.4022, 0.8775, 0.5094]], "relaxed_in": "r²SCAN", "before_relaxation": {"source": "a measured one from the Crystallography Open Database", "space_group": "P-1", "cell": {"a": 8.138, "b": 9.916, "c": 12.138, "alpha": 103.66, "beta": 93.69, "gamma": 91.66}, "sites": [["Cs", "2i", 0.0552, 0.2618, 0.2587], ["Cs", "2i", 0.1197, 0.0511, 0.6377], ["Cs", "2i", 0.1233, 0.8643, 0.0595], ["Cs", "2i", 0.3527, 0.3517, 0.5554], ["Cs", "2i", 0.3818, 0.5397, 0.1354], ["Cs", "2i", 0.4361, 0.7485, 0.7462], ["Bi", "2i", 0.1126, 0.4329, 0.8547], ["Bi", "2i", 0.1603, 0.6635, 0.4155], ["Bi", "2i", 0.3638, 0.1423, 0.9286], ["Bi", "2i", 0.3879, 0.9528, 0.3672], ["O", "2i", 0.0584, 0.4353, 0.6821], ["O", "2i", 0.2062, 0.771, 0.2927], ["O", "2i", 0.2098, 0.9774, 0.8575], ["O", "2i", 0.217, 0.094, 0.4], ["O", "2i", 0.244, 0.222, 0.0653], ["O", "2i", 0.267, 0.6002, 0.8971], ["O", "2i", 0.2894, 0.28, 0.8244], ["O", "2i", 0.3103, 0.5091, 0.3698], ["O", "2i", 0.3981, 0.876, 0.5119]]}}, "notes_on_the_results": {"notes": ["Through its 3 to 4 O, each Bi shares edges with 0 to 2 Bi, and corners with 1 to 2 Bi (Bi–O–Bi 123 to 167°). That count leaves out Cs.", "The relaxed crystal is itself among the listed phases, one from the Materials Project, and the Materials Project or the COD lists a sample in its space group.", "No moments survive from a start with parallel spins.", "The band gap is indirect, from the zone-boundary point k = (0.5, 0, 0) to the zone-boundary point k = (0.5, −0.5, 0). The least direct gap lies at the zone-boundary point k = (0.5, −0.5, 0). Here k is in the reciprocal axes of the conventional cell.", "Without spin–orbit coupling, a wide gap in r²SCAN of an oxide of Bi is typically within about 10% of the measured edge of absorption."]}, "run_times": {"relaxation_and_ground_state": ["The learned potential PET-MAD, first guess at the structure, which DFT may not use (38 atoms): 20 s on 4 vCPUs (AMD EPYC).", "r²SCAN single point, 3 runs (38 atoms): from 9 s (8 k-points) to 26 s (48 k-points) on 16 vCPUs (AMD EPYC), summing to 54 s.", "r²SCAN relaxation (38 atoms, 12 k-points, 8 steps): 35 s on 16 vCPUs (AMD EPYC).", "r²SCAN single point with band energies, 2 runs (38 atoms, 12 k-points): 34 s (bands at 45 k-points) and 50 s (bands at 73 k-points) on 16 vCPUs (AMD EPYC).", "r²SCAN+SOC single point with band energies (38 atoms, 8 k-points, bands at 12 k-points): 59 s on 16 vCPUs (AMD EPYC).", "Together these used 63 vCPU-minutes."]}}